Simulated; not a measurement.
{"formula": "Co2TiGa", "space_group": "Fm-3m", "property": "relaxed structure and ground state", "method": {"name": "optB88-vdW", "program": "VASP 6.6.1", "in_general": "The crystal is relaxed with density functional theory in VASP, a plane-wave PAW code, using optB88-vdW, a nonlocal van der Waals functional, with spin. DFT starts from a learned potential's guess (PET-MAD or PET-OMat) where that lies near the starting structure, and from the starting structure too where the guess goes far. A few collinear magnetic orders are tried wherever a moment survives, and the relaxation keeps the starting symmetry unless such an order lowers it. All this is at 0 K, for perfectly ordered crystals, without zero-point energy, spin–orbit coupling or a Hubbard U. VASP gives the energies, forces and stresses, and our own optimiser moves the atoms and the cell, with the stress corrected for the finite cutoff.", "caveats": ["This functional's exchange is a GGA's, which makes a magnetic insulator's gap far too narrow, or closes it. In our test rev-vdW-DF2 gave NiCl₂ 1.0 eV, where HSE06 gave 4.2."]}, "notes": ["This functional's exchange is a GGA's, which makes a magnetic insulator's gap far too narrow, or closes it. In our test rev-vdW-DF2 gave NiCl₂ 1.0 eV, where HSE06 gave 4.2."], "values": {"volume_Å3_per_atom": 12.32, "density_g_per_cm3": 7.94, "formation_energy_eV_per_atom": -0.517, "band_gap_eV": 0.0, "magnetic_order": "ferromagnetic", "net_spin_moment_μB_per_formula_unit": 1.0, "largest_atomic_spin_moment_μB": 0.61}, "structure": {"cell": {"a": 5.82}, "sites": [["Co", "8c", 0.25, 0.25, 0.25], ["Ti", "4a", 0, 0, 0], ["Ga", "4b", 0.5, 0.5, 0.5]], "relaxed_in": "optB88-vdW", "starting_structure": "a measured one from the Crystallography Open Database", "before_relaxation": {"space_group": "Fm-3m", "cell": {"a": 5.848}, "sites": [["Co", "8c", 0.25, 0.25, 0.25], ["Ti", "4a", 0, 0, 0], ["Ga", "4b", 0.5, 0.5, 0.5]]}}, "measured": ["Measured at an unlisted temperature: a = 5.848 Å (Ooiwa, Journal of the Physical Society of Japan 54, 1581, 1985; COD 1525031). The relaxed volume is 1.4% smaller."], "notes_on_the_results": {"notes": ["Relaxed Co₂TiGa: space group Fm-3m, 4 atoms in the primitive cell, 12.32 Å³ per atom, 7.94 g/cm³", "Neighbours: Co has 4 Ti at 2.52 Å, 4 Ga at 2.52 Å and 6 Co at 2.91 Å. Ti has 8 Co at 2.52 Å and 6 Ga at 2.91 Å. Ga has 8 Co at 2.52 Å and 6 Ti at 2.91 Å.", "Formation energy: −0.517 eV per atom, from ferromagnetic hcp Co (space group P6_3/mmc), hcp Ti (space group P6_3/mmc) and α-Ga (space group Cmce).", "Magnetism: ferromagnetic, with a net moment of 1.00 μB per formula unit (μ₀M = 0.237 T). The moments within atomic spheres, whose radii are about 0.4 of each atom's shortest bond and so grow with it, are Co 0.61, Ti −0.11 μB.", "This is the lowest state found from eight collinear starts. On the structure relaxed from parallel spins, rougher runs with fewer k-points give the states these energies in meV per Co, by the share of Co–Co pairs that are opposed: parallel, 0; 1/3 at 2.91 Å, +11.2; 1/6 at 2.91 Å, +13.0; 2/3 at 2.91 Å (0.3 μB on Co), +29. With each relaxed and with the full k-points, the best other state lies 8.0 meV per Co higher. The list leaves out the state without moments, which lies at +33.", "Band gap (optB88-vdW): none, so it is a metal. The density of states at the Fermi level, averaged over about 0.1 eV, is 0.38 per eV per atom. Its spin polarisation is 95%, in favour of the majority spin. It is on the verge of being a half-metal, and isn't counted as one: the minority spin has a gap of 0.09 eV, with the Fermi level within 0.05 eV of its lower edge."]}, "run_times": {"this_calculation": ["VASP, optB88-vdW single point, 9 runs: from 30 s (4 atoms, 8×8×8 k-mesh, spin-polarised, light settings) to 5.8 min (8 atoms, 1,728 k-points, spin-polarised) on 16 vCPUs, summing to 16 min.", "VASP, optB88-vdW single point, 2 runs (16 atoms, spin-polarised): 2.4 min (128 k-points, light settings) and 14 min (864 k-points) on 32 vCPUs (Intel Xeon).", "The learned potential PET-OMat, finite-difference Hessian to precondition DFT's relaxation, 6 runs: from 9 s (4 atoms) to 10 s (16 atoms) on 4 vCPUs (AMD EPYC), summing to 58 s.", "VASP, optB88-vdW relaxation, 4 runs (spin-polarised): from 3.3 min (4 atoms, 3,456 k-points, 3 steps) to 26 min (8 atoms, 1,728 k-points, 5 steps) on 16 vCPUs (AMD EPYC), summing to 40 min.", "VASP, optB88-vdW relaxation, 2 runs (16 atoms, spin-polarised): 18 min (100 k-points, 6 steps) and 38 min (864 k-points, 3 steps) on 32 vCPUs (AMD EPYC).", "VASP, optB88-vdW single point with band energies (4 atoms, 3,456 k-points, bands at 109 k-points, spin-polarised): 89 s on 16 vCPUs (AMD EPYC).", "Together these used 54 vCPU-hours."]}}